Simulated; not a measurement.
{"material": "amorphous SiO₂/largely crystalline HfO₂ with an oxide layer of 75% Al and 25% Pb", "family": "dipole layers between amorphous silica and largely crystalline hafnia", "design": {"dopant": "Pb", "codopant": "Al", "share": 75}, "added_cations_1e14_per_cm2": {"Al": 5.44, "Pb": 1.81}, "method": "Learned potentials made this structure. NEP89 quenched the two films, and PET-MAD relaxed them, and then, with every mass set to 25 u, melted the middle of the stack at 5000 K, held it at 3200 K for 4.5 ps, cooled it to 1400 K in 9 ps and then to 100 K, and relaxed it. r²SCAN at 500 eV (PAW, Γ point, dipole correction) then relaxed it for up to 12 steps, towards 0.12 eV/Å. Atoms tagged 0 stayed where the potentials put them, and those tagged 2 moved as one body. The undoped stacks' and crystalline oxides' values were calculated beforehand in the DFT code, with the same PAW files. A threshold shift is the vacuum step of a blank, which is the same stack with a layer of HfO₂, less this stack's.", "check_against_measurements": "This method missed its check: for six elements, differences between mean shifts were 0.32 V off, where 0.25 was allowed and predicting no change gives 0.44. That supports a large change's direction, and not its size. The other quantities are unchecked. Measured with Al alone, in other stacks: +40 mV for each 10¹⁴/cm² (Suarez-Segovia et al., IEEE Electron Device Letters), and +0.12 V for 0.56 nm of its oxide (Zheng et al., IEEE Transactions on Electron Devices, 2022). No measured shift was compared for Pb.", "limits": "There is no silicon channel, gate metal or fixed charge, and the layer was put at the interface by hand. The potentials have no explicit long-range electrostatics. PET-MAD's energies favour large dipoles more than r²SCAN's do, so it probably exaggerates differences between layers. The slab's free faces can set its gap. The melt's height is fixed by an assumed volume for each oxide, which the added thickness mostly repeats.", "note": "This is one small glass. Its step scatters from glass to glass by 0.6 to 1.2 V, depending on the layer, so only the mean of many is a prediction. A state's shares are as the DFT code divides it among the atoms, and another division would give other shares.", "zero_of_the_shifts": "The blank only adds HfO₂ to HfO₂, which should shift nothing, yet its vacuum step lies 0.26 ± 0.05 V from that of the stack with no layer, for an unknown cause. So the zero of these shifts is unsure by about that much, and those from the blank were mostly more negative than the measured ones. This layer's mean shift is negative from the blank and positive from the stack with no layer, so the calculation doesn't show which way it moves a threshold.", "threshold_shift_of_all_cells_V": {"mean": -0.208, "standard_error": 0.081, "cells": 128, "mean_from_the_stack_with_no_layer": 0.057}, "r2SCAN": {"vacuum_step_hafnia_less_silica_eV": -1.429, "slab_gap_eV": 3.893, "highest_filled_state_shares": {"O": 0.95, "Si": 0.04, "Hf": 0.0, "Al": 0.01, "Pb": 0.0}, "lowest_empty_state_shares": {"O": 0.43, "Si": 0.0, "Hf": 0.57, "Al": 0.0, "Pb": 0.0}, "threshold_shift_V": 0.975, "largest_force_left_eV_per_angstrom": 0.184, "dopants": {"Al": {"effective_coordination_number": 4.22, "oxygen_bond_angstrom": 1.802, "share_of_its_oxygens_on_Si": 0.62, "share_of_its_oxygens_on_Hf": 0.43}, "Pb": {"effective_coordination_number": 4.71, "oxygen_bond_angstrom": 2.532, "share_of_its_oxygens_on_Si": 0.54, "share_of_its_oxygens_on_Hf": 0.54}}, "Si_O_Si_bridges": 39, "oxygens_on_one_Si": 18, "O_O_bonds": 0}, "structure_from_the_learned_potentials": {"cell_angstrom": [10.5, 10.5, 29.0], "elements": "O O Si Si Si O O O Si O O Si O O Si O Si O Si Si O O O O O Si O Si O O O O Si O Si Si O O Si O O O O Si O O O O O O Si O O Si O O O O O O Si O Si O Si Si O O O Si Si O O O O O O O Hf O O Hf O Hf O Hf Hf O Hf O Hf Hf O O Hf O O O Hf O O O O O O Hf O O Hf O O Hf O O Hf O Hf O Hf O Hf Hf Hf O Hf O Hf O O O Hf O O O O O O O O O Hf O O Hf Al O Al Al Pb O Al O O O O Pb Al Al O O O O O", "tags": "1110001110011001101110100001111000000010001001111010111100111110101110002211112111212211122112112221222112211121111121111221221112121211221111121111111111111111111", "positions_angstrom": [[4.846, 9.703, 10.86], [9.889, 0.028, 11.055], [0.401, 6.237, 11.009], [5.177, 0.056, 6.894], [10.236, 8.836, 7.28], [8.065, 0.122, 8.594], [1.589, 1.018, 12.751], [1.954, 10.256, 10.329], [6.407, 2.768, 11.371], [1.141, 4.42, 7.674], [4.697, 5.555, 5.714], [1.492, 2.534, 11.989], [7.964, 3.179, 11.6], [2.021, 5.082, 5.309], [1.091, 3.98, 6.108], [10.333, 8.242, 15.797], [4.216, 9.15, 12.223], [6.965, 6.523, 6.857], [9.057, 9.961, 9.778], [4.83, 4.852, 9.5], [1.128, 6.243, 9.544], [5.476, 10.496, 8.457], [8.047, 6.716, 9.255], [4.266, 1.364, 6.495], [8.49, 2.088, 6.865], [3.159, 6.142, 5.84], [2.283, 10.496, 5.524], [5.192, 0.492, 9.948], [9.925, 4.935, 11.119], [1.534, 2.344, 10.388], [5.064, 6.274, 10.273], [9.384, 10.019, 6.484], [2.674, 8.983, 6.038], [4.204, 9.258, 6.615], [2.622, 1.268, 6.508], [8.585, 3.684, 6.521], [8.774, 4.814, 7.701], [2.877, 6.382, 7.427], [2.359, 1.123, 9.66], [6.706, 0.15, 6.288], [2.934, 7.616, 5.156], [1.292, 8.655, 6.869], [8.456, 9.392, 14.441], [8.154, 0.487, 7.015], [1.854, 2.555, 5.929], [7.901, 9.011, 10.495], [3.234, 4.659, 9.325], [2.621, 8.856, 12.291], [5.574, 3.788, 10.446], [9.471, 7.399, 7.088], [6.808, 2.427, 16.498], [7.084, 4.106, 5.93], [7.241, 6.728, 11.725], [9.274, 3.949, 12.229], [6.43, 1.306, 10.636], [4.96, 7.729, 12.534], [10.009, 3.853, 5.674], [5.543, 4.683, 8.077], [2.714, 3.377, 12.596], [9.806, 7.443, 11.102], [8.244, 7.447, 10.671], [5.246, 5.292, 12.811], [10.029, 9.395, 14.642], [2.164, 1.002, 8.067], [5.638, 6.46, 11.778], [2.068, 5.464, 8.49], [0.016, 2.936, 12.523], [3.926, 1.494, 9.936], [5.575, 2.617, 12.753], [8.352, 6.4, 7.72], [6.032, 5.204, 6.604], [10.206, 9.215, 8.861], [9.363, 3.275, 22.2], [1.857, 10.136, 21.581], [3.21, 8.305, 20.082], [5.858, 9.99, 18.965], [0.362, 6.721, 17.836], [9.108, 1.391, 20.091], [3.299, 8.536, 22.03], [7.567, 2.884, 17.83], [6.788, 3.626, 15.436], [6.795, 7.43, 19.356], [9.941, 8.62, 23.844], [5.912, 3.686, 21.001], [1.888, 1.541, 23.506], [3.068, 1.499, 21.843], [2.245, 9.778, 19.277], [4.837, 5.514, 20.858], [3.797, 2.013, 18.123], [4.117, 3.318, 21.996], [8.674, 1.357, 21.995], [9.412, 10.053, 19.542], [9.979, 5.145, 20.186], [6.798, 4.692, 22.74], [5.895, 10.299, 21.002], [3.028, 6.051, 16.986], [9.754, 6.97, 21.959], [7.2, 7.682, 23.771], [5.925, 6.556, 22.819], [1.193, 2.719, 15.432], [9.868, 10.111, 21.704], [1.492, 3.492, 21.706], [1.968, 8.587, 23.66], [6.51, 1.769, 21.255], [5.365, 6.601, 18.312], [0.614, 6.862, 23.42], [1.711, 6.751, 21.721], [3.021, 0.729, 15.396], [3.96, 5.249, 18.711], [2.983, 3.669, 17.501], [1.88, 4.967, 23.729], [8.916, 7.002, 16.788], [3.924, 4.233, 14.825], [1.908, 1.06, 18.088], [6.555, 10.078, 17.095], [0.486, 8.778, 19.588], [8.707, 5.179, 21.961], [4.837, 3.426, 19.204], [0.313, 1.577, 17.059], [10.424, 3.121, 18.092], [0.705, 6.602, 19.871], [3.011, 5.112, 22.02], [0.499, 3.324, 23.4], [1.527, 6.192, 14.841], [8.37, 8.479, 22.366], [9.883, 1.359, 23.688], [1.757, 7.54, 16.492], [0.197, 0.334, 15.135], [9.592, 0.151, 17.69], [7.367, 10.272, 22.364], [2.259, 4.488, 15.698], [9.904, 5.15, 23.741], [7.384, 6.777, 21.289], [5.384, 8.327, 21.582], [8.206, 6.275, 18.584], [2.536, 9.006, 17.518], [3.929, 6.703, 23.081], [4.295, 10.46, 22.268], [7.679, 8.483, 17.596], [7.521, 6.472, 15.393], [8.866, 4.21, 18.58], [3.61, 0.946, 19.901], [2.351, 5.434, 19.813], [0.675, 10.209, 23.294], [1.007, 9.992, 11.776], [8.856, 4.603, 13.62], [4.336, 3.802, 13.162], [1.632, 1.231, 14.523], [7.171, 0.393, 13.451], [0.431, 8.944, 13.326], [8.078, 4.784, 15.122], [2.797, 8.349, 14.834], [5.408, 1.643, 17.01], [5.236, 9.24, 16.005], [9.126, 4.951, 16.564], [5.236, 6.618, 15.161], [1.793, 7.605, 13.439], [3.864, 9.784, 15.029], [1.457, 6.438, 12.178], [7.436, 1.039, 15.861], [7.871, 9.019, 20.264], [7.668, 4.217, 20.28], [4.705, 10.069, 13.475]]}, "structure_after_r2SCAN": {"cell_angstrom": [10.5, 10.5, 29.0], "elements": "O O Si Si Si O O O Si O O Si O O Si O Si O Si Si O O O O O Si O Si O O O O Si O Si Si O O Si O O O O Si O O O O O O Si O O Si O O O O O O Si O Si O Si Si O O O Si Si O O O O O O O Hf O O Hf O Hf O Hf Hf O Hf O Hf Hf O O Hf O O O Hf O O O O O O Hf O O Hf O O Hf O O Hf O Hf O Hf O Hf Hf Hf O Hf O Hf O O O Hf O O O O O O O O O Hf O O Hf Al O Al Al Pb O Al O O O O Pb Al Al O O O O O", "tags": "1110001110011001101110100001111000000010001001111010111100111110101110002211112111212211122112112221222112211121111121111221221112121211221111121111111111111111111", "positions_angstrom": [[4.759, 9.607, 10.814], [9.84, 0.015, 11.059], [0.336, 6.159, 10.946], [5.177, 0.056, 6.894], [10.236, 8.836, 7.28], [8.065, 0.122, 8.594], [1.55, 0.95, 12.792], [1.89, 10.231, 10.314], [6.376, 2.696, 11.331], [1.141, 4.42, 7.674], [4.697, 5.555, 5.714], [1.459, 2.46, 12.002], [7.952, 3.059, 11.481], [2.021, 5.082, 5.309], [1.091, 3.98, 6.108], [10.328, 8.222, 15.771], [4.05, 9.078, 12.157], [6.965, 6.523, 6.857], [9.041, 9.947, 9.764], [4.811, 4.812, 9.492], [1.103, 6.257, 9.508], [5.476, 10.496, 8.457], [8.001, 6.7, 9.248], [4.266, 1.364, 6.495], [8.49, 2.088, 6.865], [3.159, 6.142, 5.84], [2.283, 10.496, 5.524], [5.126, 0.424, 9.949], [9.884, 4.833, 10.974], [1.482, 2.297, 10.397], [5.041, 6.227, 10.269], [9.384, 10.019, 6.484], [2.674, 8.983, 6.038], [4.204, 9.258, 6.615], [2.622, 1.268, 6.508], [8.585, 3.684, 6.521], [8.774, 4.814, 7.701], [2.877, 6.382, 7.427], [2.315, 1.097, 9.66], [6.706, 0.15, 6.288], [2.934, 7.616, 5.156], [1.292, 8.655, 6.869], [8.364, 9.353, 14.577], [8.154, 0.487, 7.015], [1.854, 2.555, 5.929], [7.884, 8.996, 10.481], [3.212, 4.633, 9.32], [2.462, 8.745, 12.175], [5.533, 3.704, 10.412], [9.471, 7.399, 7.088], [6.686, 2.434, 16.148], [7.084, 4.106, 5.93], [7.162, 6.767, 11.737], [9.237, 3.865, 12.1], [6.372, 1.208, 10.646], [4.833, 7.691, 12.518], [10.009, 3.853, 5.674], [5.543, 4.683, 8.077], [2.7, 3.287, 12.583], [9.741, 7.361, 11.098], [8.184, 7.423, 10.663], [5.207, 5.225, 12.776], [9.952, 9.344, 14.618], [2.164, 1.002, 8.067], [5.566, 6.433, 11.788], [2.068, 5.464, 8.49], [-0.016, 2.898, 12.5], [3.879, 1.441, 9.971], [5.589, 2.549, 12.742], [8.352, 6.4, 7.72], [6.032, 5.204, 6.604], [10.206, 9.215, 8.861], [9.23, 3.102, 21.89], [1.725, 9.962, 21.271], [2.977, 8.111, 19.792], [5.934, 10.098, 18.629], [0.328, 6.5, 17.583], [9.018, 1.205, 19.782], [3.167, 8.362, 21.72], [7.731, 2.65, 17.377], [6.555, 3.798, 15.313], [6.691, 7.224, 19.068], [9.809, 8.446, 23.534], [5.778, 3.476, 20.669], [1.755, 1.367, 23.196], [2.936, 1.326, 21.533], [2.046, 9.669, 19.018], [4.723, 5.344, 20.522], [3.571, 1.749, 17.651], [3.984, 3.144, 21.686], [8.542, 1.183, 21.685], [9.163, 9.862, 19.189], [9.881, 4.965, 19.947], [6.666, 4.518, 22.43], [5.802, 10.134, 20.677], [2.932, 5.924, 16.846], [9.621, 6.796, 21.649], [7.068, 7.509, 23.461], [5.792, 6.382, 22.509], [1.038, 2.626, 15.37], [9.736, 9.937, 21.395], [1.36, 3.318, 21.396], [1.836, 8.414, 23.35], [6.404, 1.598, 20.988], [5.368, 6.293, 17.928], [0.482, 6.688, 23.11], [1.579, 6.578, 21.411], [3.055, 0.738, 15.532], [3.875, 5.0, 18.482], [2.827, 3.485, 17.301], [1.748, 4.793, 23.419], [8.875, 6.943, 16.586], [3.797, 4.114, 14.778], [1.407, 0.835, 17.839], [6.785, 10.127, 16.799], [0.268, 8.647, 19.162], [8.575, 5.006, 21.651], [4.73, 3.18, 18.894], [-0.138, 1.582, 16.898], [10.435, 3.18, 17.941], [0.599, 6.404, 19.592], [2.879, 4.939, 21.71], [0.367, 3.15, 23.09], [1.45, 6.189, 14.727], [8.238, 8.305, 22.056], [9.751, 1.185, 23.378], [1.743, 7.476, 16.37], [0.169, 0.246, 15.107], [8.947, 0.118, 17.348], [7.235, 10.099, 22.054], [2.114, 4.416, 15.557], [9.772, 4.976, 23.431], [7.251, 6.601, 20.99], [5.252, 8.154, 21.272], [8.21, 6.186, 18.392], [2.657, 8.961, 17.298], [3.797, 6.529, 22.771], [4.163, 10.286, 21.958], [7.594, 8.338, 17.44], [7.464, 6.516, 15.197], [8.778, 4.128, 18.3], [3.37, 0.807, 19.514], [2.244, 5.224, 19.556], [0.543, 10.035, 22.984], [0.943, 9.944, 11.754], [8.745, 4.578, 13.437], [4.329, 3.735, 13.145], [1.618, 1.151, 14.576], [6.979, 0.11, 13.223], [0.304, 8.882, 13.284], [7.927, 4.819, 14.899], [2.715, 8.357, 14.73], [5.371, 1.634, 16.755], [5.36, 9.21, 15.776], [9.011, 4.898, 16.314], [5.193, 6.648, 15.319], [1.68, 7.529, 13.358], [3.846, 9.728, 15.026], [1.366, 6.31, 12.142], [7.258, 1.14, 15.311], [7.678, 8.844, 20.02], [7.517, 4.061, 19.934], [4.44, 10.08, 13.379]]}, "run_times": ["melt and quench of 2 cells with the learned potential PET-MAD, 64 runs (163 atoms): 2,264 to 5,360 s each on 4 vCPUs (AMD EPYC, Intel Xeon).", "r²SCAN relaxation, 128 runs (163 atoms): 98 to 851 s each on 16 vCPUs (AMD EPYC, Intel Xeon).", "HSE06 single point, 4 runs (163 atoms): 408 to 839 s each on 16 vCPUs (AMD EPYC, Intel Xeon)."]}